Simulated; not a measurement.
{"formula": "Sr5Ag2Zn", "space_group": "I4/mcm", "property": "orbital make-up of the electronic states", "method": {"name": "r²SCAN, with Löwdin's projections of the states", "program": "our DFT code", "known_error": "In our tests on 61 crystals, our DFT code and VASP agreed within 0.05 eV on a centre and 1 point on a share nine times in ten, but another choice of orbitals often changes a share by 10 to 60% of itself, and typically moves a centre by 0.1 eV, or by 0.3 for an early metal's d and 0.7 for a metal's p."}, "notes": ["Our DFT code projects the states on free atoms' orbitals, made orthogonal by Löwdin's method, and our own script averages over energy, so counts and shares are approximate."], "caution": "Some of these results are doubtful; see the notes after them.", "structure": {"cell": {"a": 8.498, "c": 15.936}, "sites": [["Sr", "4c", 0, 0, 0], ["Sr", "16l", 0.1706, 0.6706, 0.1437], ["Ag", "8h", 0.3807, 0.8807, 0], ["Zn", "4a", 0, 0, 0.25]], "relaxed_in": "r²SCAN", "starting_structure": "a calculated one from the Alexandria database"}, "values": {"filled_shells": null, "shares_at_the_fermi_level_percent": null}, "ground_state": {"method": "r²SCAN", "program": "our DFT code", "energy_above_hull_meV_per_atom": 3, "magnetic_order": "ferrimagnetic", "kind_of_order_is_decided_in_this_method": false}, "notes_on_the_results": {"notes": ["A run for this analysis departs from the ground state's: a moment differs by 0.20 μB. So one of the two isn't converged, or they are in different states. For that reason its figures, which follow, don't count as the crystal's values. Filled states per atom, of the shells that this analysis covers, with their centre, and in brackets their mean energies around the 10% and the 90% mark: Ag 4d, 9.9 electrons at −5.07 eV (−5.48 to −4.70); Zn 3d, 10.0 electrons at −7.09 eV (−7.12 to −7.04). Energies are from the Fermi level, and states are counted down to −12 eV, or −17 for Zn 3d. A shell may have gaps between its marks, and a little weight in a distant band can pull either one far out.", "A run for this analysis departs from the ground state's: a moment differs by 0.20 μB. So one of the two isn't converged, or they are in different states. For that reason its figures, which follow, don't count as the crystal's values. States at the Fermi level, per eV and per atom of each element: Sr 4d 0.619, Ag 4d 0.019 and Zn 3d 0.004. So the states there are 67% Sr 4d, 1% Ag 4d and 32% in other orbitals. The d shell of Sr is wide enough to take in part of its neighbours' states, so its share can be too high. All the states, of both spins, per eV and atom: 0.575 at the Fermi level. Below it they average 0.646 over 0.3 eV and 0.523 over 1.5 eV, and above it 0.750 and 0.977. Within 1.5 eV of the Fermi level, and averaged over about 0.1 eV, that density is highest (1.45) at the upper end of that range. It is lowest (0.26) at −1.40 eV.", "The remaining notes are on the crystal's structure and ground state.", "The magnetic order is undecided, since a rougher run with opposed spins, which are slight within the atomic spheres, ended near or below parallel spins and wasn't followed up. DFT often gives a metal weak moments that the real one lacks, so this one's may not be real."]}, "run_times": {"this_property": ["Our DFT code, r²SCAN single point with density of states, 8 runs (16 atoms, 9×9×9 k-mesh for the density of states, spin-polarised): from 2.2 min (5×5×5 k-mesh) to 3.4 min (7×7×7 k-mesh) on 16 vCPUs (AMD EPYC), summing to 22 min.", "Of these, the runs added for the analysis of the shells (methods run: r²SCAN) used 2.9 vCPU-hours.", "Of these, the runs added for the analysis of the Fermi level (methods run: r²SCAN) used 2.9 vCPU-hours.", "A calculation may also rest on runs that weren't added for it."]}}